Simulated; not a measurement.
{"formula": "RbNbSBr4", "space_group": "C2", "property": "effective masses", "method": {"name": "r²SCAN+rVV10 without spin–orbit coupling or phonons, as the bare bands' conductivity masses, averaged over each edge's carriers at 300 K", "program": "The DFT code and BoltzTraP2 26.3.1", "known_error": "In our tests against HSE06 with spin–orbit coupling, r²SCAN's mean masses were 8% off for the electrons of 12 semiconductors and 13% off for the holes of nine, which were mostly too light."}, "notes": ["A carrier's mass is the harmonic mean over directions.", "The distance to the next band is the least at one k-point, among the states within 0.1 eV of the edge.", "Coordinates of k are in the reciprocal axes of the conventional cell.", "The remaining notes are on the crystal's structure and ground state.", "The gap of a halide in r²SCAN+rVV10 is typically 25 to 35% too narrow, by our tests."], "caution": "The crystal's structure or ground state is in some doubt; see the notes after the results.", "values": {"electron_mass_mₑ": 1.7, "electron_masses_by_direction_mₑ": {"at 6° from c": 0.74, "at 6° from the normal to the bc plane": 3.8, "along b": 7.0}, "electron_density_of_states_mass_mₑ": 2.3, "effective_density_of_conduction_states_at_300_K_per_cm3": 8.6e+19, "conduction_bottom_at": "zone-boundary point k = (1, 0, 0)", "distance_to_the_next_conduction_band_eV": 0.63, "hole_mass_mₑ": 2.6, "hole_masses_by_direction_mₑ": {"along b": 1.4, "at 2° from [10−1]": 3.3, "at 23° from the normal to the ab plane": 7.4}, "hole_density_of_states_mass_mₑ": 6.2, "effective_density_of_valence_states_at_300_K_per_cm3": 3.9e+20, "valence_top_at": "near k = (0.77, 0.43, 0.1)", "distance_to_the_next_valence_band_eV": 0.02}, "structure": {"cell": {"a": 11.925, "b": 5.242, "c": 7.325, "beta": 110.1}, "sites": [["Rb", "2a", 0, 0, 0], ["Nb", "2b", 0, 0.5869, 0.5], ["S", "2b", 0, 0.9972, 0.5], ["Br", "4c", 0.1493, 0.4931, 0.333], ["Br", "4c", 0.163, 0.4906, 0.8242]], "relaxed_in": "r²SCAN+rVV10", "starting_structure": "a calculated one, made by putting other elements into a structure from the Materials Project or the Crystallography Open Database and relaxing it with the learned potential PET-OMat"}, "ground_state": {"method": "r²SCAN+rVV10", "program": "dft", "energy_above_hull_meV_per_atom": 26, "magnetic_order": "none"}, "notes_on_the_results": {"notes": ["The remaining notes are on the crystal's structure and ground state.", "The crystal's strongest bonds, judged by their lengths, formed layers before its relaxation, and now form a three-dimensional network."]}, "run_times": {"this_property": ["r²SCAN+rVV10 single point with band energies, 2 runs (7 atoms, 48 k-points): 9 s (bands at 1 k-point) and 19 s (bands at 72 k-points) on 4 vCPUs (Intel Xeon).", "r²SCAN+rVV10 single point with band energies, 4 runs (7 atoms, 48 k-points): from 13 s (bands at 284 k-points) to 18 s (bands at 320 k-points) on 16 vCPUs (Intel Xeon), summing to 60 s.", "BoltzTraP2, band interpolation and Boltzmann transport (7 atoms, 4 bands, 578 irreducible k-points): 4 s on 4 vCPUs (AMD EPYC).", "Together these used 18 vCPU-minutes."]}}